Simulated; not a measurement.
{"formula": "Ag3BO3", "space_group": "R-3c", "property": "lattice thermal conductivity", "of": {"temperature_K": 300}, "method": {"name": "the phonons' Boltzmann equation with three-phonon, four-phonon and isotope scattering, and wave-like tunnelling between branches, on forces from r²SCAN", "program": "The DFT code, phono3py 4.13 and FourPhonon 1.3, with our own scripts for the force constants", "known_error": "In our tests near 300 K, some in PBEsol, crystals that were too anharmonic for this method or had imaginary modes came out at 0.3 to 4 times the measured value."}, "notes": ["Wavevectors q are in the reciprocal axes of the conventional cell.", "The remaining notes are on the crystal's structure and ground state.", "r²SCAN puts Cu's and Ag's filled d levels too high, so such a compound's gap is typically 0.8 to 1.5 eV too narrow, and can close."], "caution": "Some of these results are doubtful; see the notes after them.", "structure": {"cell": {"a": 9.93, "c": 13.399}, "sites": [["Ag", "36f", 0.0025, 0.4945, 0.1232], ["B", "12c", 0, 0, 0.1252], ["O", "36f", 0.0093, 0.143, 0.1247]], "relaxed_in": "r²SCAN", "starting_structure": "a measured one from the Crystallography Open Database"}, "values": {"conductivity_W_per_m_K": null}, "ground_state": {"method": "r²SCAN", "program": "dft", "energy_above_hull_meV_per_atom": 0, "magnetic_order": "none"}, "notes_on_the_results": {"notes": ["The conductivity isn't settled, since the calculation gives its phonons a mean width of 9.1% of their frequencies, which is too wide for the method, whose limit is 8%. That width may be the method's error, since the crystal has stiff bonds, with phonons up to 1287 cm⁻¹, and where such bonds swing, as in a molecular ion, this method can overstate four-phonon scattering. Without four-phonon scattering, whose calculated rates are unsure once they are so high, the mean width would be 5.2%. The fitted force constants give no imaginary phonon.", "The solution itself came to 1.06 W/(m K), as a mean over directions. That and the figures below may be far off, and count as no values. In our tests, crystals that were too anharmonic mostly came out at 0.4 to 0.9 times their measured conductivities, but CuI at 4 times. The force constants were fitted to the forces in 50 randomly displaced supercells, with Born charges found by perturbation theory with r²SCAN.", "By direction, the solution came to 1.20 W/(m K) in the plane of a and b, and 0.78 along c.", "The heat capacity is 2.30 MJ/(m³ K). In displacements as large as classical thermal motion's, the cubic forces are 17% of the harmonic ones. The strongest bonds set that figure, which says little of a loosely held atom. Over all the modes, most of which carry little heat, the phonons' widths are on average 9.1% of their frequencies, and would be 5.2% without four-phonon scattering. Four-phonon collisions make 36% of the scattering of those that carry the heat.", "Half of the heat is carried by phonons below 67 cm⁻¹, and nine tenths below 380, in a spectrum that reaches 1287 and whose widest gap runs from 944 to 1207. Half is carried by free paths of over 0.99 nm, in modes that hold 8.9% of the heat capacity. Half is carried by phonons that are faster than 1.5 km/s, and half by those that live longer than 1.0 ps. These medians follow whichever modes still carry the heat, so more scattering can raise them.", "By frequency, in steps of 50 cm⁻¹ from zero, the shares of the heat are 44, 13, 10, 7, 2, 0, 5, 11 and 4%, with 4% above 450. By branch, counted from the lowest at each wavevector, the first 6 carry 17, 13, 5, 4, 2 and 1%, and the other 78 together 58%.", "These are the 8 modes with the largest shares of the heat on this mesh of 225 wavevectors, each with its number of equivalent wavevectors, its frequency, speed and lifetime, and their joint share: branch 2 at q = (1/5, 0, 0), ×6, 14 cm⁻¹, 2.1 km/s, 6.3 ps, 2.6%; branch 4 at q = (1/5, 0, 0), ×6, 34 cm⁻¹, 3.1 km/s, 2.8 ps, 2.6%; branch 1 at q = (1/5, 1/5, 1/3), ×12, 18 cm⁻¹, 1.8 km/s, 4.3 ps, 2.0%; branch 1 at q = (1/5, 0, 0), ×6, 10 cm⁻¹, 1.5 km/s, 9.2 ps, 2.0%; branch 2 at q = (0, 1/5, 1/3), ×6, 12 cm⁻¹, 1.4 km/s, 11 ps, 1.9%; branch 1 at q = (0, 1/5, 1/3), ×6, 11 cm⁻¹, 1.1 km/s, 14 ps, 1.6%; branch 2 at q = (1/5, 1/5, 1/3), ×12, 26 cm⁻¹, 1.9 km/s, 2.7 ps, 1.5%; branch 1 at q = (1/5, 0, 1/3), ×6, 15 cm⁻¹, 1.6 km/s, 5.8 ps, 1.4%. The modes nearest Γ also stand for the longer waves that the mesh misses, so their shares, and those of the lowest frequencies, depend on the mesh. The four-phonon rates are sampled at random, so the lifetime and share of a mode that is scattered mostly that way can be far off.", "It would be 29% higher without four-phonon scattering, 1% higher with one isotope of each element, and 1% lower by relaxation times, which treat every collision as resisting the flow. Tunnelling between modes gives 53% of it, or 0.56 W/(m K), which is left out of the shares of the heat above. Our own correction for the longest sound waves, which phono3py's mesh samples poorly, gives 3% of the conductivity. In grains of 100 nm, whose walls scatter every phonon, it is 1.04 W/(m K), or 98% as much. Of the heat in those grains, tunnelling aside, half is carried below 71 cm⁻¹ and nine tenths below 380, and the lowest three branches carry 33%. With the bulk crystal's tunnelling, the conductivity within such a grain is 1.19 W/(m K) along a, 1.19 along b and 0.76 along c. Tunnelling isn't calculated again for the mean values without four-phonon scattering, with one isotope of each element and in grains, but is held at 0.56 W/(m K).", "By the fitted force constants, the lowest optical mode at Γ is 34 cm⁻¹, with 81% of its kinetic energy on Ag and 15% on O; and the lowest mode of the waves that double the cell, at q = (0, 1/2, 1), is 20 cm⁻¹, with 80% of its kinetic energy on Ag and 17% on O. Under 40 cm⁻¹ the fit can be off by tens of cm⁻¹, and can hide a weak instability.", "At 300 K its phonons are strongly damped. Heat then also shifts their frequencies, which is left out, and can change the value by a third or more. The widths and the four-phonon share may be too high, and the conductivity too low, since the crystal has stiff bonds, with phonons up to 1287 cm⁻¹, and where such bonds swing, as in a molecular ion, this method can overstate four-phonon scattering.", "A separate calculation of its harmonic spectrum, by frozen waves, found no imaginary mode at its own wavevectors."]}, "run_times": {"this_property": ["Drawing of randomly displaced supercells: 3 s on 4 vCPUs (Intel Xeon).", "r²SCAN single point, 54 runs: from 18 s (84 atoms, 6 k-points) to 2.5 min (140 atoms, 12 k-points) on 16 vCPUs (AMD EPYC), summing to 37 min.", "r²SCAN DFPT permittivity and Born charges with their ground state (28 atoms, 80 k-points, further k-points of its own for the field's response): 1.7 min on 16 vCPUs (AMD EPYC).", "phono3py and FourPhonon, phonon Boltzmann transport with three-phonon scattering and randomly sampled four-phonon processes, after a fit of force constants to given forces (28 atoms, 225 three-phonon q-points): 3.6 min on 16 vCPUs (AMD EPYC).", "Together these used 11 vCPU-hours."]}}